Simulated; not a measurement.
{"formula": "Y3RhPd", "space_group": "P-1", "property": "orbital make-up of the electronic states", "method": {"name": "r²SCAN, with Löwdin's projections of the states", "program": "our DFT code", "known_error": "In our tests on 61 crystals, our DFT code and VASP agreed within 0.05 eV on a centre and 1 point on a share nine times in ten, but another choice of orbitals often changes a share by 10 to 60% of itself, and typically moves a centre by 0.1 eV, or by 0.3 for an early metal's d and 0.7 for a metal's p."}, "notes": ["Our DFT code projects the states on free atoms' orbitals, made orthogonal by Löwdin's method, and our own script averages over energy, so counts and shares are approximate.", "A shell's centre is the mean energy of the middle 80% of its filled states, over all its element's atoms, and its marks are the means around their 10% and 90% points. Its count includes its share of the bonds, so a formally empty shell has one too.", "Energies are from the Fermi level, and states are counted down to −12 eV, or −17 for Y 4d. A shell may have gaps between its marks, so its centre is a mean and needn't be a level. Weight in a distant band can pull a mark far out, and the centre too.", "Densities of states are of both spins, and are converged to about 5%, except beside narrow peaks and in dips. Those at the Fermi level are averaged over about 0.1 eV, so beside a steep edge they take in its tail.", "The rest of the states lies in shells that aren't named, such as most elements' outer s, or in no orbital, as between the atoms. Most metals' empty p shells aren't projected on, so their neighbours' counts and shares take in part of that weight.", "The d shell of Y is wide enough to take in part of the neighbours' states, so its weight in the filled states and at the Fermi level can be too high."], "structure": {"cell": {"a": 5.546, "b": 5.937, "c": 7.782, "alpha": 80.95, "beta": 77.74, "gamma": 75.31}, "sites": [["Y", "2i", 0.0566, 0.2032, 0.1096], ["Y", "2i", 0.213, 0.2007, 0.539], ["Y", "2i", 0.4301, 0.6324, 0.1906], ["Rh", "2i", 0.4287, 0.8969, 0.8454], ["Pd", "2i", 0.2795, 0.6883, 0.5641]], "relaxed_in": "r²SCAN", "starting_structure": "a calculated one from the Alexandria database"}, "values": {"filled_shells": {"Y 4d": {"electrons_per_atom": 1.9, "centre_eV": -1.93, "lower_mark_eV": -3.9, "upper_mark_eV": -0.2}, "Rh 4d": {"electrons_per_atom": 8.4, "centre_eV": -2.45, "lower_mark_eV": -3.3, "upper_mark_eV": -1.6}, "Pd 4d": {"electrons_per_atom": 9.3, "centre_eV": -3.62, "lower_mark_eV": -4.2, "upper_mark_eV": -2.6}}, "states_at_the_fermi_level_per_eV_per_atom": 0.71, "mean_states_per_eV_per_atom_in_ranges_from_the_fermi_level": {"−1.5 to 0 eV": 0.58, "−0.3 to 0 eV": 0.74, "0 to 0.3 eV": 0.82, "0 to 1.5 eV": 0.95}, "shares_at_the_fermi_level_percent": {"Y 4d": 71, "Rh 4d": 6, "Pd 4d": 3, "the rest": 20}, "states_at_the_fermi_level_per_eV_per_atom_of_its_element": {"Y 4d": 0.84, "Rh 4d": 0.22, "Pd 4d": 0.11}}, "ground_state": {"method": "r²SCAN", "program": "our DFT code", "energy_above_hull_meV_per_atom": 45, "magnetic_order": "none"}, "notes_on_the_results": {"notes": ["Within 1.5 eV of the Fermi level the density of states, per eV and atom and averaged over about 0.1 eV, is highest (1.27) at +1.25 eV. Within 1.5 eV of the Fermi level it is lowest (0.39) at the lower end of that range."]}, "run_times": {"this_property": ["Our DFT code, r²SCAN single point with density of states (10 atoms, 210 k-points, 1,404-point k-mesh for the density of states): 77 s on 16 vCPUs (AMD EPYC)."]}}